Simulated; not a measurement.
{"formula": "CaNi5P2", "space_group": "Immm", "property": "relaxed structure and formation energy", "method": {"name": "r²SCAN", "program": "dft", "known_error": "On magnetic metals in our tests, it missed measured formation enthalpies by 0.08 eV per atom and volumes by 2% on average. Its competing phases and elements may have used one too. Put on one zero, their energies agreed within 0.13 meV per atom in nine of ten, but about one magnetic run in fifty ended in another state."}, "notes": ["A learned potential took the relaxation's first steps, and DFT finished it. No distortion of lower symmetry was looked for, except any that an order of spins or orbitals brings, so the crystal may be unstable against one.", "The hull is built from a list of measured and predicted phases of these elements, in the same method. Most of those were relaxed by a learned potential and then loosely by DFT, which in a few left the potential's cell as it was.", "In our tests the cohesive energies of 22 transition metals missed by 0.4 eV per atom on average, and a compound carries its elements' errors in proportion.", "The states at the Fermi level are averaged over about 0.1 eV.", "A label such as Ni1 counts that element's sites, in the structure's order.", "The formation energy is relative to fcc Ca, ferromagnetic fcc Ni and black P (measured enthalpies usually start from red P or else from white P, which lies higher).", "Our list of phases has no other structure of this formula, so none was compared."], "caution": "Some of these results are doubtful; see the notes after them.", "values": {"formation_energy_eV_per_atom": -0.638, "energy_above_hull_meV_per_atom": 6, "cohesive_energy_eV_per_atom": 4.65, "band_gap_eV": 0.0, "states_at_fermi_level_per_eV_per_atom": 0.64, "unenhanced_sommerfeld_coefficient_mJ_per_K2_per_mol_of_atoms": 1.5, "density_g_per_cm3": 6.4, "volume_Å3_per_atom": 12.83, "magnetic_order": "ferromagnetic", "kind_of_order_is_decided_in_this_method": false, "net_moment_μB_per_formula_unit": 0.58, "dimensions_of_bonding": 3, "is_polar": false, "nearest_neighbours_Å": {"Ni–P": 2.16, "Ca–P": 2.89}, "neighbours": {"Ca": "4 P at 2.89 Å [CaP₄ square, angles 77 to 103°]", "Ni1": "2 P at 2.16 Å (180° apart) and 8 Ni at 2.58 Å", "Ni2": "3 P (1 at 2.19 and 2 at 2.31 Å) and 6 Ni (1 at 2.42, 4 at 2.58 and 1 at 2.76 Å)", "P": "7 Ni (1 at 2.16, 2 at 2.19 and 4 at 2.31 Å) and 2 Ca at 2.89 Å"}, "shortest_distances_of_other_pairs_Å": {"Ca–Ni": 3.03, "Ca–Ca": 3.61}, "lowest_mixture_of_other_formulas": [{"formula": "Ca2Ni7P4", "space_group": "Pmn2_1", "share_of_atoms": 0.812, "formation_energy_eV_per_atom": -0.793, "structure_is_from": "the Materials Project"}, {"formula": "Ni", "share_of_atoms": 0.188}], "energy_above_that_mixture_meV_per_atom": 6}, "structure": {"cell": {"a": 3.612, "b": 6.434, "c": 8.831}, "sites": [["Ca", "2a", 0, 0, 0], ["Ni", "2d", 0.5, 0, 0.5], ["Ni", "8l", 0, 0.1878, 0.3435], ["P", "4j", 0.5, 0, 0.2553]], "relaxed_in": "r²SCAN", "before_relaxation": {"source": "a calculated one from the Open Quantum Materials Database", "space_group": "Immm", "cell": {"a": 3.624, "b": 6.486, "c": 8.884}, "sites": [["Ca", "2a", 0, 0, 0], ["Ni", "2d", 0.5, 0, 0.5], ["Ni", "8l", 0, 0.1882, 0.3437], ["P", "4j", 0.5, 0, 0.255]]}}, "notes_on_the_results": {"notes": ["Through its 4 P, Ca shares edges with 2 Ca and 4 Ni, and corners with 20 Ni. Through its 2 P, Ni1 shares corners with 4 Ca and 12 Ni (Ni–P–Ni 70 to 113°). Through its 3 P, Ni2 shares edges with 1 Ca and 3 Ni, and corners with 4 Ca and 12 Ni (Ni–P–Ni 70 to 141°).", "The relaxed crystal is itself among the listed phases, one from OQMD.", "The magnetic order is undecided, since the lowest states are too close to rank with confidence. DFT often gives a metal weak moments that the real one lacks, so this one's may not be real."]}, "run_times": {"relaxation_and_ground_state": ["The learned potential PET-OMat, first guess at the structure, which DFT may not use (8 atoms): 9 s on 4 vCPUs (Intel Xeon).", "r²SCAN single point, 6 runs (8 atoms): from 9 s (320 k-points, light settings) to 18 s (128 k-points, spin-polarised) on 4 vCPUs (AMD EPYC), summing to 90 s.", "r²SCAN single point, 6 runs (spin-polarised): from 13 s (16 atoms, 180 k-points, light settings) to 35 s (32 atoms, 96 k-points, light settings) on 16 vCPUs (AMD EPYC), summing to 2.1 min.", "r²SCAN relaxation, 2 runs (8 atoms): 13 s (864 k-points, 4 steps) and 17 s (360 k-points, spin-polarised, 6 steps) on 16 vCPUs (AMD EPYC).", "r²SCAN single point with band energies (8 atoms, 864 k-points, bands at 353 k-points, spin-polarised): 29 s on 16 vCPUs (AMD EPYC).", "Together these used 56 vCPU-minutes."]}}